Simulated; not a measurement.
{"material": "Fm-3m Rh(100) on Pnma SrRuO₃(010)", "family": "joints between two conductors", "design": {"substrate": "SrRuO3", "film": "Rh", "fit": 1}, "method": "One abrupt interface between two stoichiometric slabs in vacuum, at 0 K, with the film strained to the substrate. Each crystal was relaxed beforehand in r²SCAN+rVV10 in VASP. The learned potential PET-MAD ranked its faces and endings, and with D3 chose the arrangement, and but for a ferromagnet set the film's thinning and inner displacements and each slab's far face, which DFT holds as they are. r²SCAN+rVV10 in our DFT code (PAW, 480 eV, dipole correction) relaxed up to 6 Å on each side of the interface, and the same atoms of each slab alone, for up to three pairs of endings. The values are those of the pair with the highest work of separation less what its two cuts cost in the potential.", "check_against_measurements": {"summary": "The works were compared with published values for 30 pairs. The 6 pairs of solid elements, whose values rest on estimated surface energies, were 0.27 J/m² off (root mean square), but the 24 of a metal on a carbide, nitride or boride, mostly measured as liquid drops and then raised by 28% (the median by which the solid metals' calculated surface energies exceed their liquids' measured surface tensions), were 1.3 J/m² too high on average, and their differences hardly beat predicting none (1.15 against 1.26 J/m²). The work functions of 41 faces, nearly all of elements, were 0.31 eV off, and 0.11 eV too low on average. Works between other compounds, and the distance, are unchecked. About a fifth of the library was added after this comparison: most of its magnets, ordered alloys and semimetals, every crystal of over 24 atoms, and those with Pr, Nd or a noble gas.", "properties": {"work of separation": {"bar": "missed, with an error in a change of 1.18 J/m², against a bar of 0.45 and 1.44 for predicting no change", "least_change_taken_as_resolved": "1.45 J/m²"}, "contact potential": {"bar": "missed, with an error in a change of 0.41 eV, against a bar of 0.30 and 0.82 for predicting no change", "least_change_taken_as_resolved": "0.45 eV"}}}, "warnings": ["Nothing tests whether the two crystals would react, or whether this interface could be grown. Other faces, endings or oxygen contents can give very different values."], "substrate": {"formula": "SrRuO3", "space_group": "Pnma", "lattice_lengths_A": [5.531, 7.848, 5.568], "face": "(010)", "cells_in_the_ending": 1, "outer_planes_before_relaxing": "Ru₂O₂, O₂ at 0.5 Å, Sr₂O₂ at 2.2 Å", "bare_work_function_eV": 4.78}, "film": {"formula": "Rh", "space_group": "Fm-3m", "lattice_lengths_A": [3.795, 3.795, 3.795], "face": "(100)", "cells_in_the_ending": 1, "outer_planes_before_relaxing": "Rh, Rh at 1.9 Å", "bare_work_function_eV": 5.17}, "fit": "4 cells of Rh(100) on 1 of SrRuO₃(010), with [01-1] along [100], in 30.8 Å² and 58 atoms; the film is strained by +3.8% and +3.1% in the plane and −2.9% along its normal", "values": {"work_of_separation_J_per_m2": 3.3, "shortest_distance_across_A": 1.94, "contact_potential_eV": 0.4}, "standard_errors": {}, "definitions": {"work_of_separation_J_per_m2": "The energy to part the interface into two relaxed slabs, with the film still strained.", "shortest_distance_across_A": "The shortest distance between an atom of the substrate and one of the film.", "contact_potential_eV": "The film's work function less the substrate's, on the bare faces that join."}, "search": ["the learned potential PET-MAD, with D3's dispersion, relaxed 32 placings of 2 pairs of endings, and has a work of separation of 3.59 J/m² for this one", "SrRuO₃ ends, before relaxing and in one cell of its face, in Ru₂O₂, O₂ at 0.5 Å, Sr₂O₂ at 2.2 Å", "in the search, ferromagnetic SrRuO₃ kept its bulk's structure throughout"], "other_endings": [], "bonding": "shortest distance across 1.94 Å (Rh–O, the film's atom first); contacts within 1.17 times their covalent radii and 0.7 Å of both atoms' shortest: Rh–O 13.0 per nm² at 1.94–2.00 Å", "structure": {"cell_A": [[5.532, 0.0, 0.0], [0.0, 5.568, 0.0], [0.0, 0.0, 35.84]], "symbols": "Sr Sr O O O O Ru Ru O O Sr Sr O O O O Ru Ru O O Sr Sr O O O O Ru Ru O O Rh Rh Rh Rh Rh Rh Rh Rh Rh Rh Rh Rh Rh Rh Rh Rh Rh Rh Rh Rh Rh Rh Rh Rh Rh Rh Rh Rh", "substrate_atoms": 30, "positions_from_the_learned_potential_A": [[5.41, 2.77, 6.56], [2.64, 0.02, 6.56], [2.79, 3.09, 6.56], [0.02, 5.26, 6.56], [3.99, 1.23, 8.3], [1.22, 1.55, 8.3], [0.0, 0.0, 8.53], [2.77, 2.78, 8.53], [1.54, 4.34, 8.75], [4.31, 4.01, 8.75], [0.12, 2.8, 10.49], [2.89, 5.55, 10.49], [2.75, 2.48, 10.49], [5.51, 0.31, 10.49], [4.31, 4.01, 12.23], [1.54, 4.34, 12.23], [2.77, 2.78, 12.45], [0.0, 0.0, 12.45], [1.22, 1.55, 12.68], [3.99, 1.23, 12.68], [5.41, 2.77, 14.41], [2.64, 0.02, 14.41], [2.79, 3.09, 14.41], [0.02, 5.26, 14.41], [3.99, 1.23, 16.15], [1.22, 1.55, 16.15], [0.0, 0.0, 16.38], [2.77, 2.78, 16.38], [1.54, 4.34, 16.6], [4.31, 4.01, 16.6], [1.34, 4.18, 29.28], [5.49, 0.01, 27.56], [4.1, 1.4, 25.71], [5.48, 0.01, 23.88], [4.1, 1.4, 22.06], [5.48, 0.08, 20.2], [4.06, 1.32, 18.27], [4.11, 4.18, 29.28], [2.72, 0.01, 27.56], [1.34, 1.4, 25.71], [2.72, 0.01, 23.88], [1.33, 1.4, 22.06], [2.73, 0.06, 20.22], [1.29, 1.47, 18.27], [1.34, 1.4, 29.28], [5.49, 2.79, 27.56], [4.1, 4.18, 25.71], [5.48, 2.79, 23.88], [4.11, 4.18, 22.03], [5.49, 2.74, 20.22], [4.13, 4.14, 18.51], [4.11, 1.4, 29.28], [2.72, 2.79, 27.56], [1.34, 4.18, 25.71], [2.72, 2.79, 23.88], [1.34, 4.18, 22.02], [2.72, 2.72, 20.2], [1.36, 4.23, 18.51]], "relaxed_positions_A": [[5.41, 2.77, 6.56], [2.64, 0.02, 6.56], [2.79, 3.09, 6.56], [0.02, 5.26, 6.56], [3.99, 1.23, 8.3], [1.22, 1.55, 8.3], [0.0, 0.0, 8.53], [2.77, 2.78, 8.53], [1.54, 4.34, 8.75], [4.31, 4.01, 8.75], [0.12, 2.8, 10.49], [2.89, 5.55, 10.49], [2.75, 2.48, 10.49], [5.51, 0.31, 10.49], [4.32, 4.01, 12.22], [1.55, 4.35, 12.22], [2.76, 2.78, 12.42], [-0.0, 0.01, 12.42], [1.22, 1.55, 12.7], [3.99, 1.23, 12.7], [5.41, 2.78, 14.39], [2.65, 0.0, 14.39], [2.79, 3.09, 14.38], [0.02, 5.26, 14.38], [3.87, 1.16, 16.37], [1.11, 1.63, 16.37], [-0.04, -0.01, 16.36], [2.73, 2.8, 16.36], [1.59, 4.43, 16.52], [4.36, 3.93, 16.52], [1.34, 4.18, 29.29], [5.49, 0.0, 27.57], [4.1, 1.4, 25.72], [5.49, 0.01, 23.89], [4.09, 1.39, 22.06], [5.48, 0.03, 20.22], [4.05, 1.35, 18.35], [4.11, 4.18, 29.29], [2.72, 0.0, 27.57], [1.34, 1.4, 25.72], [2.72, 0.01, 23.89], [1.33, 1.41, 22.06], [2.72, 0.02, 20.22], [1.29, 1.45, 18.35], [1.34, 1.39, 29.29], [5.49, 2.79, 27.57], [4.1, 4.18, 25.72], [5.49, 2.79, 23.89], [4.11, 4.17, 22.04], [5.49, 2.77, 20.22], [4.14, 4.14, 18.44], [4.11, 1.39, 29.29], [2.72, 2.79, 27.57], [1.34, 4.18, 25.72], [2.72, 2.79, 23.89], [1.34, 4.19, 22.04], [2.72, 2.77, 20.22], [1.38, 4.22, 18.44]], "largest_force_eV_per_A": 0.068}, "run_times": ["structure search with the learned potential PET-MAD and D3 (58 atoms): 79 s on 16 vCPUs (AMD EPYC).", "r²SCAN+rVV10 relaxation of a slab in our DFT code, 3 runs (28 to 58 atoms): 23 to 492 s each on 16 vCPUs (AMD EPYC).", "r²SCAN+rVV10 single point of a slab in our DFT code, 3 runs (28 to 58 atoms): 14 to 405 s each on 16 vCPUs (AMD EPYC, Intel Xeon)."]}